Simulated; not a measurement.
{"formula": "Hf2ON2", "space_group": "P1", "property": "relaxed structure and formation energy", "method": {"name": "r²SCAN", "program": "dft", "known_error": "On compounds other than oxides and halides in our tests, it missed measured formation enthalpies by 0.06 eV per atom and volumes by 1.6% on average. Its competing phases and elements may have used any of our builds. Put on one zero, their energies agreed within 0.13 meV per atom in nine of ten, but about one magnetic run in fifty ended in another state."}, "notes": ["A learned potential took the relaxation's first steps, and DFT finished it. No distortion of lower symmetry was looked for, except any that an order of spins or orbitals brings, so the crystal may be unstable against one.", "The values with spin–orbit coupling rest on a further run, with no atom moved. All the others leave it out.", "The hull is built from a list of measured and predicted phases of these elements, in the same method. Most of those were relaxed by a learned potential and then loosely by DFT, which in a few left the potential's cell as it was.", "In our tests the cohesive energies of 22 transition metals missed by 0.4 eV per atom on average, and a compound carries its elements' errors in proportion.", "A label such as Hf1 counts that element's sites, in the structure's order.", "The formation energy is relative to hcp Hf, O₂ molecules and N₂ molecules.", "The gap in r²SCAN is typically 20 to 30% too narrow, by our tests."], "values": {"formation_energy_eV_per_atom": -2.466, "energy_above_hull_meV_per_atom": 2, "cohesive_energy_eV_per_atom": 7.49, "band_gap_eV": 2.42, "gap_is_direct": false, "least_direct_gap_eV": 2.52, "density_g_per_cm3": 10.49, "volume_Å3_per_atom": 12.7, "magnetic_order": "none", "formation_energy_with_spin_orbit_eV_per_atom": -2.462, "band_gap_with_spin_orbit_eV": 2.41, "least_direct_gap_with_spin_orbit_eV": 2.52, "dimensions_of_bonding": 3, "is_polar": true, "nearest_neighbours_Å": {"Hf–N": 2.06, "Hf–O": 2.1}, "neighbours": {"Hf1, Hf5, Hf10, Hf11 and Hf14": "4 N at 2.07 to 2.24 Å and 2 O at 2.18 to 2.30 Å", "Hf2, Hf6 and Hf16": "5 N at 2.08 to 2.23 Å and 1 O at 2.24 to 2.37 Å", "Hf3 and Hf4": "4 N at 2.11 to 2.25 Å and 2 O at 2.12 to 2.24 Å", "Hf7 and Hf8": "3 N at 2.06 to 2.12 Å and 3 O at 2.10 to 2.32 Å", "Hf9 and Hf13": "3 N at 2.06 to 2.16 Å and 3 O at 2.13 to 2.28 Å", "Hf12": "6 N at 2.13 to 2.27 Å", "Hf15": "3 O (1 at 2.10, 1 at 2.15 and 1 at 2.20 Å) and 3 N at 2.14 Å", "O1, O2, O3, O4, O7 and O8": "4 Hf at 2.10 to 2.30 Å", "O5 and O6": "4 Hf at 2.10 to 2.37 Å", "N1, N2, N3, N4, N5, N6, N7, N8, N9, N10, N11, N12, N13, N14, N15 and N16": "4 Hf at 2.06 to 2.27 Å"}, "shortest_distances_of_other_pairs_Å": {"Hf–Hf": 3.2}, "lowest_mixture_of_other_formulas": [{"formula": "Hf3O3N2", "space_group": "Cmc2_1", "share_of_atoms": 0.533, "formation_energy_eV_per_atom": -2.988, "structure_is_from": "our own calculations"}, {"formula": "Hf3N4", "space_group": "Pnma", "share_of_atoms": 0.467, "formation_energy_eV_per_atom": -1.873, "structure_is_from": "the Materials Project"}], "energy_above_that_mixture_meV_per_atom": 2}, "structure": {"cell": {"a": 8.685, "b": 8.699, "c": 8.708, "alpha": 109.26, "beta": 109.55, "gamma": 109.38}, "sites": [["Hf", "1a", 0, 0, 0], ["Hf", "1a", 0.0005, 0.4914, 0.5006], ["Hf", "1a", 0.033, 0.7425, 0.2722], ["Hf", "1a", 0.2121, 0.4555, 0.2378], ["Hf", "1a", 0.2409, 0.28, 0.5173], ["Hf", "1a", 0.2476, 0.7727, 0.0282], ["Hf", "1a", 0.2792, 0.0222, 0.7332], ["Hf", "1a", 0.4701, 0.24, 0.215], ["Hf", "1a", 0.4953, 0.4992, 0.9863], ["Hf", "1a", 0.5015, 0.9807, 0.4815], ["Hf", "1a", 0.5288, 0.7482, 0.7749], ["Hf", "1a", 0.7139, 0.9552, 0.2392], ["Hf", "1a", 0.7484, 0.1984, 0.9531], ["Hf", "1a", 0.7577, 0.71, 0.4509], ["Hf", "1a", 0.7918, 0.5296, 0.7413], ["Hf", "1a", 0.9724, 0.239, 0.7038], ["O", "1a", 0.2279, 0.9829, 0.9405], ["O", "1a", 0.2582, 0.0243, 0.4735], ["O", "1a", 0.458, 0.4986, 0.2178], ["O", "1a", 0.5393, 0.4817, 0.7556], ["O", "1a", 0.5496, 0.2674, 0.0106], ["O", "1a", 0.7172, 0.267, 0.7254], ["O", "1a", 0.757, 0.7613, 0.7171], ["O", "1a", 0.948, 0.4577, 0.2131], ["N", "1a", 0.0064, 0.2331, 0.9562], ["N", "1a", 0.0364, 0.7678, 0.5366], ["N", "1a", 0.041, 0.5215, 0.761], ["N", "1a", 0.2316, 0.2512, 0.7604], ["N", "1a", 0.2412, 0.2148, 0.2609], ["N", "1a", 0.2726, 0.5365, 0.5215], ["N", "1a", 0.2728, 0.7173, 0.2535], ["N", "1a", 0.4487, 0.7128, 0.9706], ["N", "1a", 0.4888, 0.9537, 0.7193], ["N", "1a", 0.5077, 0.0345, 0.2602], ["N", "1a", 0.7235, 0.4512, 0.4568], ["N", "1a", 0.738, 0.9563, 0.5068], ["N", "1a", 0.7666, 0.7216, 0.213], ["N", "1a", 0.7727, 0.004, 0.0336], ["N", "1a", 0.9649, 0.2179, 0.4389], ["N", "1a", 0.9876, 0.7561, 0.0223]], "relaxed_in": "r²SCAN", "before_relaxation": {"source": "a calculated one from the Materials Project", "space_group": "P1", "cell": {"a": 8.655, "b": 8.668, "c": 8.676, "alpha": 109.27, "beta": 109.53, "gamma": 109.39}, "sites": [["Hf", "1a", 0, 0, 0], ["Hf", "1a", 0.0007, 0.4918, 0.5008], ["Hf", "1a", 0.0335, 0.7428, 0.2731], ["Hf", "1a", 0.2121, 0.4555, 0.2381], ["Hf", "1a", 0.2411, 0.2803, 0.5181], ["Hf", "1a", 0.2476, 0.7733, 0.0288], ["Hf", "1a", 0.2797, 0.0229, 0.7338], ["Hf", "1a", 0.4698, 0.2403, 0.2149], ["Hf", "1a", 0.4953, 0.4992, 0.9868], ["Hf", "1a", 0.5014, 0.9811, 0.4821], ["Hf", "1a", 0.5293, 0.7484, 0.7756], ["Hf", "1a", 0.7137, 0.9551, 0.2396], ["Hf", "1a", 0.7486, 0.1987, 0.9534], ["Hf", "1a", 0.7576, 0.7099, 0.4511], ["Hf", "1a", 0.7918, 0.5299, 0.7416], ["Hf", "1a", 0.9718, 0.2393, 0.7038], ["O", "1a", 0.2282, 0.9837, 0.9411], ["O", "1a", 0.2588, 0.0249, 0.4745], ["O", "1a", 0.4578, 0.4984, 0.218], ["O", "1a", 0.5395, 0.4823, 0.7563], ["O", "1a", 0.5493, 0.2675, 0.0102], ["O", "1a", 0.7177, 0.2673, 0.7255], ["O", "1a", 0.7575, 0.7613, 0.7175], ["O", "1a", 0.9483, 0.4577, 0.2134], ["N", "1a", 0.0063, 0.233, 0.9563], ["N", "1a", 0.0368, 0.7681, 0.5369], ["N", "1a", 0.0411, 0.5221, 0.7615], ["N", "1a", 0.2316, 0.2517, 0.7608], ["N", "1a", 0.2411, 0.2152, 0.2613], ["N", "1a", 0.2728, 0.5367, 0.5221], ["N", "1a", 0.2728, 0.7175, 0.2541], ["N", "1a", 0.4489, 0.7132, 0.9715], ["N", "1a", 0.4892, 0.954, 0.7198], ["N", "1a", 0.5075, 0.0348, 0.2606], ["N", "1a", 0.7236, 0.4513, 0.4569], ["N", "1a", 0.7378, 0.9562, 0.5067], ["N", "1a", 0.7666, 0.7213, 0.2133], ["N", "1a", 0.7727, 0.004, 0.0339], ["N", "1a", 0.9648, 0.2182, 0.4393], ["N", "1a", 0.9878, 0.7566, 0.023]]}}, "notes_on_the_results": {"notes": ["Through its 0 to 3 O and 3 to 6 N, each Hf shares edges with 6 Hf, and corners with 6 Hf (Hf–N/O–Hf 121 to 130°).", "Another structure of this formula, one from the Materials Project in space group P1 too, lies 4 meV per atom below the crystal, which counts as a tie, and has nearly the same volume.", "No moments survive from a start with parallel spins.", "The band gap is indirect, from a point near k = (−0.41, 0.4, 0.31) to Γ. The least direct gap lies at Γ. Here k is in the reciprocal axes of the conventional cell."]}, "run_times": {"relaxation_and_ground_state": ["The learned potential PET-MAD, first guess at the structure, which DFT may not use (40 atoms): 20 s on 4 vCPUs (AMD EPYC).", "r²SCAN single point, 3 runs (40 atoms): from 20 s (18 k-points) to 85 s (96 k-points) on 16 vCPUs (AMD EPYC), summing to 2.6 min.", "r²SCAN relaxation (40 atoms, 3×3×3 k-mesh, 5 steps): 47 s on 16 vCPUs (AMD EPYC).", "r²SCAN single point with band energies, 3 runs (40 atoms, 3×3×3 k-mesh): from 33 s (bands at 15 k-points) to 84 s (bands at 120 k-points) on 16 vCPUs (AMD EPYC), summing to 2.6 min.", "r²SCAN+SOC single point with band energies (40 atoms, 18 k-points, bands at 14 k-points): 97 s on 16 vCPUs (AMD EPYC).", "Together these used 2.0 vCPU-hours."]}}